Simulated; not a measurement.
{"material": "amorphous Hf₀.₈Zr₀.₂O₂ on GaN", "family": "amorphous insulators on GaN and silicon carbide", "design": {"channel": "GaN", "host": "Hf", "guest": "Zr", "share": 0.2, "nitrogen": 0}, "what": "one cell of amorphous Hf₀.₈Zr₀.₂O₂", "formula": "Hf28Zr7O70", "method": "Quenched from the melt with the learned potential PET-MAD, which also gave the vibrations, and relaxed with its cell in r²SCAN (our DFT code). The gap with vibrations is from one snapshot, so its difference from the gap at rest is noisy. A gap is at Γ. It passes over one filled level for every 20 anions, and up to as many empty ones that are spread over fewer than ten atoms. The optical permittivity is from r²SCAN in VASP.", "check_against_measurements": {"summary": "Barriers for holes were compared with 18 photoemission values from three groups, mostly of simple oxides on GaN. A change of insulator within one group's values was 0.63 eV off, against 1.03 eV for predicting no change, but among the metal oxides alone it was hardly better than predicting no change. Barriers for electrons failed the same check (1.6 eV off, no better than no change), and oxynitrides, the interface's own dipole and the other properties are unchecked.", "properties": {"barrier for holes": {"bar": "missed, with an error in a change of 0.63 eV, where 0.5 was allowed and predicting no change gives 1.03", "least_change_taken_as_resolved": "0.65 eV"}}, "failed": {"barrier for electrons": "an error in a change of 1.63 eV, against a bar of 0.50 and 1.60 for predicting no change"}}, "caveats": ["The hybrid's gaps of these glasses can miss those of real films by about 2 eV either way. Silica's is 9.9 eV against a measured 8.9 (Afanas'ev and Stesmans, 2000), and MgO's barriers on GaN are 2.3 eV for holes and 0.1 for electrons, against a measured 1.2 and 2.8 (Supardan and colleagues, 2019)."], "caution": "Some of these results are doubtful; see the notes after them.", "quench_ps": 13.8, "partly_crystallised": false, "density_g_cm3": 8.526, "optical_permittivity_zz": 4.435, "gap_ev": {"r2scan": 4.394, "hse06": 5.502, "dielectric_dependent_pbe0": 6.032, "dielectric_dependent_pbe0_with_vibrations": 5.841}, "cations": {"Hf": {"anions_around": 6.464, "median_bond_angstrom": 2.105}, "Zr": {"anions_around": 7.0, "median_bond_angstrom": 2.165}}, "largest_force_left_ev_angstrom": 0.024, "structure_from_learned_potential": {"lattice_angstrom": [[10.994, 0.0, 0.0], [0.0, 10.994, 0.0], [0.0, 0.0, 10.994]], "sites_fractional": [["O", 0.8413, 0.8975, 0.283], ["O", 0.3085, 0.1888, 0.0764], ["O", 0.1041, 0.3486, 0.1166], ["O", 0.6315, 0.7828, 0.77], ["O", 0.9063, 0.5541, 0.1436], ["O", 0.0487, 0.8588, 0.5109], ["O", 0.9709, 0.1574, 0.1286], ["Zr", 0.3589, 0.4422, 0.4177], ["Hf", 0.4154, 0.8816, 0.4613], ["O", 0.365, 0.5172, 0.5993], ["Hf", 0.4634, 0.3806, 0.6768], ["O", 0.2995, 0.0783, 0.2694], ["O", 0.0679, 0.6946, 0.8335], ["Zr", 0.2552, 0.6362, 0.6866], ["Zr", 0.6523, 0.1682, 0.4499], ["O", 0.0476, 0.3837, 0.5984], ["Hf", 0.9073, 0.0651, 0.7932], ["O", 0.1493, 0.2583, 0.3462], ["O", 0.9917, 0.8098, 0.0379], ["O", 0.974, 0.2476, 0.7771], ["Hf", 0.7902, 0.4389, 0.233], ["Hf", 0.3153, 0.145, 0.9007], ["Hf", 0.1499, 0.1655, 0.1878], ["O", 0.7969, 0.6972, 0.9249], ["O", 0.3213, 0.7367, 0.5285], ["O", 0.3175, 0.3068, 0.553], ["Hf", 0.6622, 0.9344, 0.2494], ["O", 0.8264, 0.8316, 0.5895], ["O", 0.6337, 0.1196, 0.2678], ["O", 0.8608, 0.6007, 0.6949], ["Hf", 0.4122, 0.6447, 0.9932], ["O", 0.6291, 0.4953, 0.1484], ["O", 0.573, 0.5637, 0.9229], ["O", 0.2874, 0.8327, 0.3152], ["Zr", 0.3188, 0.8885, 0.1434], ["O", 0.4286, 0.6862, 0.1687], ["Hf", 0.6735, 0.4636, 0.4884], ["O", 0.765, 0.4443, 0.8474], ["O", 0.7446, 0.9706, 0.8196], ["Hf", 0.1257, 0.8726, 0.9178], ["O", 0.7998, 0.3445, 0.0731], ["O", 0.0054, 0.0345, 0.9399], ["O", 0.7038, 0.9804, 0.4565], ["Zr", 0.9514, 0.9677, 0.142], ["Hf", 0.9628, 0.6326, 0.9857], ["Hf", 0.6398, 0.3961, 0.9866], ["Hf", 0.2993, 0.1567, 0.4373], ["O", 0.1003, 0.6455, 0.5796], ["O", 0.0457, 0.6829, 0.2945], ["O", 0.6658, 0.7709, 0.144], ["Zr", 0.1621, 0.733, 0.414], ["O", 0.5107, 0.5344, 0.3926], ["Hf", 0.9045, 0.4188, 0.7221], ["Hf", 0.6329, 0.1503, 0.8306], ["O", 0.7614, 0.97, 0.0767], ["O", 0.8525, 0.1605, 0.4297], ["O", 0.2962, 0.9647, 0.93], ["O", 0.9527, 0.4052, 0.3313], ["O", 0.8121, 0.3729, 0.5741], ["O", 0.4799, 0.0543, 0.8391], ["O", 0.2002, 0.4709, 0.774], ["O", 0.798, 0.1841, 0.9011], ["Hf", 0.9026, 0.9766, 0.4407], ["Hf", 0.1864, 0.4382, 0.9602], ["O", 0.1265, 0.5781, 0.0667], ["O", 0.0112, 0.9013, 0.7612], ["O", 0.5049, 0.8226, 0.9624], ["O", 0.1562, 0.2638, 0.9071], ["O", 0.3561, 0.4747, 0.9982], ["O", 0.474, 0.0791, 0.4482], ["Hf", 0.5824, 0.6492, 0.2573], ["Zr", 0.9514, 0.2708, 0.9824], ["O", 0.5776, 0.3194, 0.8128], ["O", 0.2701, 0.9871, 0.5101], ["O", 0.5529, 0.237, 0.0362], ["O", 0.738, 0.5758, 0.3554], ["O", 0.6014, 0.5233, 0.6508], ["O", 0.1507, 0.9718, 0.1117], ["Hf", 0.4671, 0.1653, 0.1866], ["O", 0.1337, 0.1685, 0.5506], ["O", 0.6978, 0.3345, 0.3565], ["Hf", 0.0734, 0.5142, 0.2321], ["O", 0.4916, 0.8971, 0.6297], ["Hf", 0.6777, 0.9202, 0.6442], ["O", 0.556, 0.3174, 0.5368], ["O", 0.2201, 0.5373, 0.3532], ["O", 0.0292, 0.0282, 0.3115], ["O", 0.4839, 0.979, 0.158], ["O", 0.6693, 0.1129, 0.6537], ["Hf", 0.9932, 0.2758, 0.4575], ["Hf", 0.6889, 0.8386, 0.969], ["Hf", 0.1712, 0.2849, 0.7048], ["Hf", 0.1331, 0.9901, 0.6291], ["O", 0.5555, 0.8138, 0.3552], ["Hf", 0.6881, 0.6082, 0.7866], ["O", 0.3505, 0.2776, 0.7776], ["O", 0.4032, 0.2897, 0.3175], ["O", 0.9899, 0.4522, 0.9099], ["O", 0.2361, 0.8505, 0.7349], ["O", 0.1959, 0.0994, 0.7607], ["Hf", 0.4145, 0.871, 0.8046], ["O", 0.2616, 0.7644, 0.0131], ["Hf", 0.9728, 0.744, 0.6652], ["O", 0.3848, 0.6841, 0.8079], ["O", 0.9492, 0.054, 0.6136]]}, "structure_after_r2scan": {"lattice_angstrom": [[10.856, 0.273, 0.231], [0.273, 11.096, 0.022], [0.231, 0.022, 10.935]], "sites_fractional": [["O", 0.8476, 0.9019, 0.283], ["O", 0.3099, 0.1823, 0.0687], ["O", 0.107, 0.3455, 0.1172], ["O", 0.6211, 0.7946, 0.7811], ["O", 0.9078, 0.5535, 0.1399], ["O", 0.0501, 0.8585, 0.5079], ["O", 0.9723, 0.1592, 0.123], ["Zr", 0.3638, 0.4407, 0.4181], ["Hf", 0.4115, 0.8785, 0.4616], ["O", 0.3645, 0.5234, 0.5892], ["Hf", 0.4406, 0.3865, 0.6917], ["O", 0.3045, 0.0806, 0.2686], ["O", 0.081, 0.686, 0.8261], ["Zr", 0.2544, 0.6417, 0.6888], ["Zr", 0.6423, 0.1754, 0.4517], ["O", 0.0542, 0.3893, 0.605], ["Hf", 0.902, 0.064, 0.7971], ["O", 0.143, 0.2564, 0.3476], ["O", 0.9951, 0.8055, 0.0363], ["O", 0.9716, 0.2466, 0.7763], ["Hf", 0.7913, 0.4377, 0.233], ["Hf", 0.31, 0.1278, 0.8953], ["Hf", 0.1474, 0.1619, 0.1911], ["O", 0.7997, 0.7066, 0.9197], ["O", 0.3208, 0.74, 0.5279], ["O", 0.305, 0.3114, 0.5522], ["Hf", 0.6666, 0.9369, 0.2516], ["O", 0.8203, 0.8336, 0.5933], ["O", 0.6322, 0.1213, 0.2678], ["O", 0.8617, 0.6035, 0.6964], ["Hf", 0.4044, 0.6367, 0.9992], ["O", 0.629, 0.4979, 0.1511], ["O", 0.5762, 0.5725, 0.9323], ["O", 0.2888, 0.835, 0.3132], ["Zr", 0.3304, 0.8822, 0.1354], ["O", 0.4273, 0.6884, 0.171], ["Hf", 0.6656, 0.469, 0.4918], ["O", 0.7636, 0.4497, 0.8503], ["O", 0.7405, 0.9776, 0.8209], ["Hf", 0.1284, 0.8673, 0.9139], ["O", 0.8011, 0.3473, 0.0709], ["O", 0.0022, 0.0283, 0.9403], ["O", 0.7049, 0.9889, 0.4588], ["Zr", 0.9558, 0.9692, 0.1376], ["Hf", 0.9659, 0.633, 0.9819], ["Hf", 0.6374, 0.4003, 0.9873], ["Hf", 0.2964, 0.1608, 0.4372], ["O", 0.1043, 0.6454, 0.5765], ["O", 0.044, 0.683, 0.2945], ["O", 0.671, 0.7719, 0.1449], ["Zr", 0.1666, 0.7271, 0.4062], ["O", 0.5095, 0.5387, 0.3903], ["Hf", 0.9045, 0.4231, 0.7225], ["Hf", 0.6213, 0.1589, 0.8405], ["O", 0.7621, 0.9688, 0.0765], ["O", 0.8523, 0.1665, 0.4345], ["O", 0.2969, 0.9529, 0.9264], ["O", 0.9522, 0.4098, 0.3327], ["O", 0.8195, 0.3797, 0.5698], ["O", 0.4889, 0.0388, 0.8482], ["O", 0.2447, 0.4536, 0.7761], ["O", 0.7904, 0.1899, 0.8993], ["Hf", 0.9038, 0.9836, 0.4386], ["Hf", 0.1978, 0.4256, 0.9641], ["O", 0.133, 0.5715, 0.0611], ["O", 0.0076, 0.8944, 0.7617], ["O", 0.4917, 0.8151, 0.9765], ["O", 0.1577, 0.2587, 0.9027], ["O", 0.3681, 0.4617, 0.0053], ["O", 0.4726, 0.0858, 0.4555], ["Hf", 0.5846, 0.6529, 0.2575], ["Zr", 0.9522, 0.2706, 0.9771], ["O", 0.5685, 0.3338, 0.8163], ["O", 0.2673, 0.9918, 0.5048], ["O", 0.5596, 0.2331, 0.0293], ["O", 0.7366, 0.5758, 0.3552], ["O", 0.6003, 0.5363, 0.6557], ["O", 0.1545, 0.9695, 0.111], ["Hf", 0.4681, 0.1621, 0.1809], ["O", 0.1247, 0.1676, 0.5548], ["O", 0.6978, 0.3374, 0.3593], ["Hf", 0.0736, 0.5154, 0.2316], ["O", 0.4912, 0.8944, 0.6259], ["Hf", 0.6711, 0.9351, 0.6455], ["O", 0.5438, 0.3326, 0.5411], ["O", 0.2241, 0.5356, 0.3454], ["O", 0.0304, 0.0325, 0.3073], ["O", 0.4941, 0.9781, 0.1533], ["O", 0.6571, 0.1237, 0.6553], ["Hf", 0.9831, 0.2846, 0.4655], ["Hf", 0.6811, 0.8444, 0.9735], ["Hf", 0.1708, 0.2748, 0.7023], ["Hf", 0.1298, 0.9856, 0.6276], ["O", 0.5605, 0.8164, 0.3568], ["Hf", 0.6843, 0.6165, 0.7879], ["O", 0.3613, 0.2392, 0.76], ["O", 0.4064, 0.2874, 0.3147], ["O", 0.0006, 0.4525, 0.9007], ["O", 0.2401, 0.8458, 0.7335], ["O", 0.1857, 0.0875, 0.7619], ["Hf", 0.423, 0.8582, 0.805], ["O", 0.2559, 0.76, 0.0172], ["Hf", 0.9689, 0.746, 0.6622], ["O", 0.3878, 0.6751, 0.8105], ["O", 0.9426, 0.0506, 0.6161]]}, "notes_on_the_results": {"known_limit": "Against 12 measured cases on GaN and SiC, ten of this method's conduction edges were within about 0.8 eV, as often high as low. MgO's was about 3 eV too low, and that of an oxide of Al and Ti 1.5 eV too high. So a change in the barrier for electrons between insulators was no better than predicting none. "}, "run_times": ["r²SCAN and HSE06 on the channel's crystal in our DFT code (4 atoms): 11 s on 16 vCPUs (Intel Xeon).", "melt, quench and vibrations of the glass with PET-MAD, 6 runs (105 atoms): 1,433 to 2,146 s each on 4 vCPUs (AMD EPYC).", "r²SCAN relaxation of the glass in our DFT code, 6 runs (105 atoms): 159 to 619 s each on 16 vCPUs (AMD EPYC, Intel Xeon).", "levels of the glass in our DFT code, once with HSE06 and twice with dielectric-dependent PBE0, 6 runs (105 atoms): 418 to 557 s each on 16 vCPUs (AMD EPYC).", "melt and quench of the insulator on the channel with PET-MAD, 10 runs (282 atoms): 700 to 2,130 s each on 16 vCPUs (AMD EPYC, Intel Xeon).", "r²SCAN relaxation of the stack in our DFT code, 10 runs (372 atoms): 416 to 819 s each on 16 vCPUs (AMD EPYC, Intel Xeon)."]}